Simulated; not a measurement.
{"formula": "La2SbP", "space_group": "P4/mmm", "property": "Bader charges", "method": {"name": "r²SCAN+rVV10, with Bader's analysis of the density", "program": "our DFT code", "known_error": "In our tests on over 100 crystals, our DFT code's and VASP's mean charges of an element differed by 0.01 e in the median, and by about 0.3 e at most, in perchlorates, where our DFT code's match a calculation with all the electrons."}, "notes": ["Sites are numbered by element in the order of the structure's list, and are given only where an element's atoms differ by 0.05 e or more.", "A Bader charge is not an oxidation state: in a salt it's usually smaller, and in an alloy it also counts how the atoms share the space.", "Our own script averages the atoms' charges, and gives any maximum of the density on a bond between two like atoms of a non-metal or metalloid to those atoms.", "Electrons between the atoms, as in an electride, count as an atom's unless the density has a maximum there.", "The values leave out spin–orbit coupling."], "caution": "The crystal's structure or ground state is in some doubt; see the notes after the results.", "values": {"mean_charges_e": {"La": 1.65, "Sb": -1.56, "P": -1.74}, "charges_of_unlike_sites_e": {"La1": 1.7, "La2": 1.61}, "mean_basin_volumes_Å3": {"La": 23.6, "Sb": 41.3, "P": 37.1}}, "structure": {"cell": {"a": 4.459, "c": 6.315}, "sites": [["La", "1a", 0, 0, 0], ["La", "1d", 0.5, 0.5, 0.5], ["Sb", "1b", 0, 0, 0.5], ["P", "1c", 0.5, 0.5, 0]], "relaxed_in": "r²SCAN+rVV10", "starting_structure": "a calculated one from the Alexandria database"}, "ground_state": {"method": "r²SCAN+rVV10", "program": "our DFT code", "energy_above_hull_meV_per_atom": 93, "magnetic_order": "none"}, "notes_on_the_results": {"notes": ["The remaining notes are on the crystal's structure and ground state.", "The ground state's bands, in r²SCAN+rVV10, touch or overlap only slightly, and that functional can close a real gap."]}, "run_times": {"this_property": ["Our DFT code, r²SCAN+rVV10 single point with Bader charges (4 atoms, 1,694 k-points): 46 s on 4 vCPUs (Intel Xeon)."]}}